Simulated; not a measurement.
{"step": "the N vacancy + H₂ → 2 H on its cations, in a cell of charge +1", "site": "a vacancy of N", "place": "5.9 Å into the Al₀.₂₅Ga₀.₇₅N from interface 2, the N face, (000-1), of Al₀.₂₅Ga₀.₇₅N under SiO₂", "stack": "SiO₂ on the polar faces of Al₀.₂₅Ga₀.₇₅N", "series": ["the reactions of one N vacancy (at N72, a vacancy of N) in a stack of SiO₂ on the polar faces of Al₀.₂₅Ga₀.₇₅N, by the reagent", "the step the N vacancy + H₂ → 2 H on its cations, in a cell of charge +1, at the N vacancy of Al₀.₂₅Ga₀.₇₅N in a stack of SiO₂ on the polar faces of Al₀.₂₅Ga₀.₇₅N, by its depth at interface 1, the metal face, (0001), of Al₀.₂₅Ga₀.₇₅N under SiO₂"], "model": "The clean cell has 266 atoms and is 11.5 × 11.5 Å in the plane. It repeats 12 Å of Al₀.₂₅Ga₀.₇₅N and 13 Å of amorphous SiO₂, with no vacuum. In the plane the Al₀.₂₅Ga₀.₇₅N has r²SCAN's lattice constant of GaN (a = 3.184 Å). About a quarter of each plane's cations are Al, at random, but its band edges are an ordered alloy's. The film is one small, fully bonded network of about 2.3 g/cm³, which stands in for the glass. Interface 1 has nine Ga–O and three Al–O bonds to the film. Interface 2 has seven N–Si and four N–Ga bonds to the film, with four Ga atoms in the film beside it. Both faces' bonding was chosen by counting electrons, to fill every bond and to offset the crystal's polarisation. The cell has one threefold Al atom and three threefold O atoms. The cell began with the bonds of a model of SiO₂ on the polar faces of GaN. That is one of 48 networks that were annealed by switching bonds under a model of springs, with six H atoms on chosen sorts of site. The learned potential PET-MAD relaxed the lowest, and r²SCAN chose among eight for a low energy, a clean gap, a small field in the channel and a usual density. The cell was aged until 47 anneals and pushes with PET-MAD proposed nothing that r²SCAN put 0.01 eV lower. r²SCAN then relaxed its atoms and its period. A real interface has many local structures, and this is only one.", "method": "Plane-wave PAW DFT in our DFT code, with waves that fade out about a cutoff of 510 eV and end at 561, the one k-point (¼, ¼, ¼) and 0.01 eV of Gaussian smearing. A model of springs sketched routes for this step, with its possible partners and the sides from which they meet. A learned potential followed those, and proposed 3 routes. The meta-GGA r²SCAN took a single point at each one's top, and relaxed the ends of each, with all atoms free in a fixed lattice. It ran a climbing-image nudged elastic band of five inner images on 2 of them, and the one with about the lowest top is given, with a preference for the named bonds and for low ends. The screened hybrid HSE06 then relaxed that route's ends and band again. The values in the double range-separated hybrid HISS are single points on HSE06's structures. A charge's periodic images are removed by this study's own solution of Komsa and Pasquarello's model for layered dielectrics. A band edge is the bulk's in the same functional, lined up by the potential in its layer. Every functional's start, top and end were solved with a search for lower electronic states. This is one step at one site of one model, and another mechanism can be lower. The energies have no vibrations, tunnelling or temperature.", "known_errors": "Against 10 measured activation energies of H₂'s reaction with dangling bonds and of the H's loss, with zero-point terms, HSE06 was 0.35 eV off on average (16% of their size). That missed our marks, but beat predicting no change between like cases. The others' mean misses were: HISS 0.36 eV (17%), r²SCAN 0.39 eV (18%). At the Si and Ge of a channel, its barriers counted from H₂ in the gas were on average 0.33 eV too low (21%), and its energies to free an H atom 0.48 eV too high (18%). Some of the measured barriers count from H₂ dissolved in the oxide, which could move that first error by 0.1 eV (6%) either way. Those are all in Si, SiGe, SiC or SiO₂, and no other material's, passivant's or step's energy was checked. In 162 cases drawn at random, a wider search from another seed found a top over 0.1 eV lower in r²SCAN for 11, by up to 1.05 eV (65% of its barrier). In 124 cases, VASP's r²SCAN barrier on the same structures differed by 0.01 eV on average (0.9%).", "notes": ["In HSE06 and r²SCAN the start's H₂ is stretched, so it is bound to the site and not free.", "In HSE06 the start lies under 0.03 eV below the top, and so is hardly a minimum.", "In r²SCAN the start reacted as it relaxed, so it was relaxed again with Al84–H267, Al79–H267 and Ga77–H268 held apart, at about a learned potential's distance. It is no minimum, and energies that count from it depend on that distance.", "In r²SCAN the program warned that the band's barrier is doubtful.", "In r²SCAN no point of the path is higher than its start, which stands for the top.", "The two paths differ in whether Ga57–H267 changes, so some of the functionals' spread may come from that."], "conventions": "The reaction energy is the end's less the start's. Each is this route's own local minimum, with the reactants or the products side by side, and their lowest form can lie well under it. Atoms keep their numbers in the clean stack, but for added ones and the site's own H, which follow those, and z runs across the layers. Each near atom is given in one periodic image, so a bond may cross the cell's edge. An IAO charge is an atom's charge in our DFT code's intrinsic atomic orbitals. This thin cell's gap is wider than the bulk's, so it can hold a carrier on atoms that it would leave in a thick layer.", "bonds_in_HSE06": {"broken": ["H267–H268"], "formed": ["Ga77–H268", "Al79–H268", "Al84–H267"]}, "barrier_eV": {"HSE06": 0.02, "HISS": 0.04, "r²SCAN": 0.0}, "reverse_barrier_eV": {"HSE06": 2.17, "HISS": 2.46, "r²SCAN": 2.18}, "reaction_energy_eV": {"HSE06": -2.15, "HISS": -2.42, "r²SCAN": -2.18}, "agreement_of_the_functionals": {"spread_of_the_barrier": "0.04 eV, where HSE06's barrier is 0.02 eV", "all_give_the_reaction_energy_one_sign": true}, "paths": {"HSE06": {"distance_along_it_angstrom": [0.0, 0.47, 0.98, 1.43, 1.94, 2.45, 2.89], "uncorrected_energy_eV": [0.0, 0.02, -0.43, -1.29, -1.82, -2.09, -2.15], "lengths_angstrom": {"Ga57–H267": [1.99, 1.81, 1.65, 1.62, 1.68, 1.7, 1.7], "Ga77–H268": [2.68, 2.39, 2.04, 1.76, 1.66, 1.67, 1.69], "Al79–H267": [2.55, 2.55, 2.56, 2.55, 2.51, 2.59, 2.77], "Al79–H268": [2.2, 2.19, 2.09, 2.09, 1.98, 1.8, 1.74], "Al84–H267": [2.44, 2.34, 2.29, 2.19, 1.91, 1.76, 1.72], "H267–H268": [0.8, 0.87, 1.3, 1.69, 1.83, 1.85, 1.85]}}, "r²SCAN": {"distance_along_it_angstrom": [0.0, 0.43, 0.95, 1.43, 1.92, 2.4, 2.91], "uncorrected_energy_eV": [0.0, -0.02, -0.38, -1.27, -1.81, -2.1, -2.19], "lengths_angstrom": {"Ga57–H267": [2.01, 1.83, 1.65, 1.61, 1.66, 1.69, 1.7], "Ga77–H268": [2.73, 2.44, 2.08, 1.78, 1.65, 1.66, 1.68], "Al79–H267": [2.53, 2.53, 2.54, 2.54, 2.5, 2.57, 2.77], "Al79–H268": [2.17, 2.17, 2.08, 2.07, 2.0, 1.82, 1.74], "Al84–H267": [2.45, 2.38, 2.31, 2.2, 1.95, 1.77, 1.72], "H267–H268": [0.79, 0.86, 1.23, 1.64, 1.81, 1.84, 1.86]}}}, "hydrogen's_vibrations_in_r²SCAN": {"moving_atoms_with_all_others_held": ["H267", "H268"], "harmonic_modes_per_cm": {"start": [430, 660, 819, 978, 1048, 3340], "top": [430, 660, 819, 978, 1048, 3340], "end": [594, 724, 826, 1321, 1645, 1673]}, "zero_point_energy_to_add_eV": {"barrier": {"H": 0.0, "D": 0.0}, "reverse_barrier": {"H": 0.031, "D": 0.022}, "reaction_energy": {"H": -0.031, "D": -0.022}}}, "rates": {"about": "Estimates as (kT/h) exp(−barrier/kT), with any zero-point term above, and with no entropy or tunnelling. They are for atoms that already lie as at that end, so the supply of a reactant isn't in them. A barrier under 0.15 eV has none, nor has a path with no top between its ends, or an end that is held or that lies over a dip. The isotope ratio is from the harmonic partition functions of the modes above. An error of 0.1 eV is a factor of 18 at 125 °C, and of 6 at 400 °C.", "reverse at 125 °C": {"log10_per_second": {"HSE06": -14.9, "HISS": -18.6}, "spread_in_decades": 3.7}, "reverse at 400 °C": {"log10_per_second": {"HSE06": -3.3, "HISS": -5.5}, "spread_in_decades": 2.2}}, "electrons_in_HSE06": {"gap of Al₀.₂₅Ga₀.₇₅N, eV": 3.72, "start": {"iao_charges": {"H267": -0.01, "H268": 0.03, "Al84": 0.97, "Al79": 0.97, "Ga77": 0.46, "Ga57": 0.85}, "localised orbitals over the valence edge of Al₀.₂₅Ga₀.₇₅N": [{"eV": 0.7, "spin": "both", "filling": 1.0, "largest_shares": {"Ga77": 0.2, "H268": 0.13, "H267": 0.09, "Al79": 0.06}}, {"eV": 3.97, "spin": "both", "filling": 0.0, "largest_shares": {"Al84": 0.07, "Al79": 0.07, "H268": 0.07, "Ga77": 0.05}}]}, "top": {"iao_charges": {"H267": -0.07, "H268": 0.04, "Al84": 1.0, "Al79": 0.98, "Ga77": 0.47, "Ga57": 0.83}, "localised orbitals over the valence edge of Al₀.₂₅Ga₀.₇₅N": [{"eV": 0.85, "spin": "both", "filling": 1.0, "largest_shares": {"Ga77": 0.18, "H268": 0.15, "H267": 0.12, "N92": 0.06}}, {"eV": 3.93, "spin": "both", "filling": 0.0, "largest_shares": {"H268": 0.09, "Al84": 0.09, "Al79": 0.07, "Ga77": 0.05}}]}, "end": {"iao_charges": {"H267": -0.22, "H268": -0.22, "Al84": 1.03, "Al79": 1.05, "Ga77": 0.79, "Ga57": 0.79}, "localised orbitals over the valence edge of Al₀.₂₅Ga₀.₇₅N": [{"eV": 4.3, "spin": "both", "filling": 0.0, "largest_shares": {"H268": 0.1, "H267": 0.1, "Ga77": 0.07, "Al79": 0.07}}]}}, "ends_in_HSE06": {"start": [{"atom": "H267", "bonds_angstrom": {"H268": 0.798}}, {"atom": "H268", "bonds_angstrom": {"H267": 0.798}}, {"atom": "Al84", "bonds_angstrom": {"N99": 1.861, "N66": 1.876, "N71": 1.877}, "bond_angles_degrees": [109.7, 113.2, 117.7]}, {"atom": "Al79", "bonds_angstrom": {"N94": 1.844, "N67": 1.851, "N74": 1.888}, "bond_angles_degrees": [112.2, 113.0, 115.0]}, {"atom": "Ga77", "bonds_angstrom": {"N92": 1.98, "N61": 1.995, "N64": 1.997}, "bond_angles_degrees": [103.5, 103.9, 106.4]}, {"atom": "Ga57", "bonds_angstrom": {"N32": 1.871, "N34": 1.89, "N39": 1.913}, "bond_angles_degrees": [115.9, 118.6, 122.2]}], "end": [{"atom": "H267", "bonds_angstrom": {"Ga57": 1.704, "Al84": 1.719}, "bond_angles_degrees": [147.5]}, {"atom": "H268", "bonds_angstrom": {"Ga77": 1.69, "Al79": 1.743}, "bond_angles_degrees": [157.0]}, {"atom": "Al84", "bonds_angstrom": {"H267": 1.719, "N71": 1.846, "N66": 1.869, "N99": 1.897}, "bond_angles_degrees": [94.5, 96.7, 112.4, 113.8, 116.6, 121.1]}, {"atom": "Al79", "bonds_angstrom": {"H268": 1.743, "N67": 1.841, "N94": 1.849, "N74": 1.883}, "bond_angles_degrees": [93.3, 93.4, 112.2, 114.4, 115.7, 125.8]}, {"atom": "Ga77", "bonds_angstrom": {"H268": 1.69, "N64": 1.903, "N92": 1.915, "N61": 1.929}, "bond_angles_degrees": [95.0, 95.2, 111.7, 112.6, 114.2, 126.6]}, {"atom": "Ga57", "bonds_angstrom": {"H267": 1.704, "N32": 1.913, "N34": 1.916, "N39": 1.929}, "bond_angles_degrees": [89.2, 108.2, 111.1, 113.2, 116.5, 117.6]}]}, "near_atoms_in_HSE06_angstrom": {"start": {"H268": [0.23, -0.18, -0.15], "H267": [0.68, -0.66, -0.6], "Ga57": [-0.27, 0.3, -2.05], "Al84": [-0.79, -1.58, 1.12], "Al79": [1.59, 0.94, 1.16], "Ga77": [-1.48, 1.5, 1.05], "N71": [0.53, -2.68, 0.36], "N74": [2.74, -0.37, 0.44], "N34": [1.52, 0.88, -2.24], "N39": [-0.78, -1.52, -2.31], "N32": [-1.58, 1.63, -2.21], "N66": [-2.46, -1.98, 0.36], "Al56": [0.56, -2.73, -1.58], "Ga59": [2.81, -0.42, -1.54], "N67": [1.91, 2.62, 0.45], "Ga87": [2.31, -2.19, 1.08], "N99": [-0.68, -1.49, 2.97], "N94": [1.48, 0.87, 3.0], "N61": [-3.31, 1.09, 0.38], "Al51": [-2.48, -1.96, -1.58], "N64": [-1.17, 3.38, 0.45], "Ga117": [-0.3, 0.34, 3.62], "N92": [-1.62, 1.64, 3.02], "N42": [2.29, -2.22, -2.18], "Ga80": [0.6, 3.95, 1.06], "Ga19": [1.56, 0.87, -4.22], "Ga83": [0.15, -4.48, 1.08], "Ga24": [-0.78, -1.46, -4.33], "Ga111": [-2.5, -1.96, 3.52], "Ga17": [-1.58, 1.64, -4.25], "Al81": [-2.94, -3.75, 0.98], "N12": [-0.23, 0.34, -4.84], "Ga112": [1.92, 2.7, 3.62], "Ga85": [3.72, 3.18, 1.02], "Al109": [-1.18, 3.43, 3.51]}, "top, those over 0.1 Å from the start": {"H268": [0.0, 0.0, 0.0], "H267": [0.42, -0.52, -0.56]}, "end, those over 0.1 Å from the start": {"H268": [-0.09, 1.13, 0.95], "H267": [-0.42, -0.36, -0.11], "Ga57": [-0.31, 0.18, -1.72], "Al84": [-0.76, -1.66, 0.96], "Ga77": [-1.64, 1.79, 1.14], "N34": [1.45, 0.82, -2.11], "N99": [-0.66, -1.43, 2.84], "N64": [-1.18, 3.5, 0.44], "Ga19": [1.5, 0.81, -4.1], "Ga17": [-1.55, 1.58, -4.15]}}, "other_routes_in_r²SCAN": ["Its top lies 0.16 eV over the given one's."], "run_times": ["r²SCAN relaxation in our DFT code (266 atoms): 43 s on 16 vCPUs (AMD EPYC).", "r²SCAN single point with a search for lower states in our DFT code, 3 runs (266 to 267 atoms): 135 to 326 s each on 16 vCPUs (AMD EPYC, Intel Xeon).", "sketches of the reaction's routes from a model of springs: 4 s on 2 vCPUs (AMD EPYC).", "searches for saddles and their ends with a learned potential, and not DFT (267 atoms): 50 s on one shared H100.", "r²SCAN single point in our DFT code, 3 runs (267 atoms): 45 to 141 s each on 16 vCPUs (AMD EPYC, Intel Xeon).", "r²SCAN relaxation of a reaction's end in our DFT code, 8 runs (267 atoms): 111 to 384 s each on 16 vCPUs (AMD EPYC, AMD EPYC 9755, Intel Xeon, Intel Xeon Platinum 8375C).", "r²SCAN elastic band in our DFT code, 2 runs (267 atoms): 605 to 991 s each on 16 vCPUs (AMD EPYC, Intel Xeon).", "HSE06 relaxation in our DFT code (266 atoms): 25 s on one H100.", "HSE06 single point with a search for lower states in our DFT code (266 atoms): 35 s on one H200.", "HSE06 relaxation of a reaction's end in our DFT code, 2 runs (267 atoms): 413 to 425 s each on 16 vCPUs (AMD EPYC 9755, Intel Xeon 6975P-C).", "HSE06 elastic band in our DFT code (267 atoms): 2,585 s on 32 vCPUs (Intel Xeon).", "HSE06 single point with a search for lower states in our DFT code, 3 runs (267 atoms): 581 to 885 s each on 32 vCPUs (AMD EPYC, Intel Xeon).", "HISS single point with a search for lower states in our DFT code, 3 runs (267 atoms): 1,220 to 1,374 s each on 32 vCPUs (Intel Xeon).", "HISS single point with a search for lower states in our DFT code (266 atoms): 73 s on one H100.", "r²SCAN displacements of hydrogen in our DFT code, 2 runs (267 atoms): 515 to 691 s each on 16 vCPUs (Intel Xeon, Intel Xeon Platinum 8488C)."]}